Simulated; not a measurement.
{"formula": "Cs3K2IrO6", "space_group": "C2/m", "property": "magnetic ground state among collinear orders", "method": {"name": "r²SCAN", "program": "The DFT code, and the DFT code for spin–orbit coupling, in r²SCAN's locally collinear form", "known_error": "On oxides and halides that come out as metals without a U in our tests, it told rightly whether a magnet has a net moment or is an antiferromagnet in 25 of 44, and gave moments to 32 of 38 that have no magnetic order. Its competing phases and elements may have used any of our builds. Put on one zero, their energies agreed within 0.13 meV per atom in nine of ten, but about one magnetic run in fifty ended in another state."}, "notes": ["The moments are spins alone, and a site's is that within a sphere whose radius is about 0.4 of its atom's shortest bond. That holds only a third to three quarters of a 4d or 5d ion's spin.", "A label such as O1 counts that element's sites, in the structure's order.", "The values with spin–orbit coupling rest on a further run, with no atom moved and the spins started along c. All the others leave it out.", "The polarisation is averaged over about 0.1 eV.", "Without a U, r²SCAN can turn an insulating oxide or halide with moments into a metal.", "The magnetic orders were compared without spin–orbit coupling, which is strong on Ir, and can change which is lowest.", "r²SCAN can give a metal moments that are too large, or that the real one lacks, and can choose the wrong order."], "caution": "Some of these results are doubtful; see the notes after them.", "values": {"magnetic_order": "ferromagnetic", "kind_of_order_is_decided_in_this_method": false, "net_moment_μB_per_formula_unit": 2.0, "magnetisation_T": 0.1, "site_moments_μB": {"Ir": 0.77, "O1": 0.17, "O2": 0.1}, "spin_polarisation_at_fermi_level_percent": 100, "whole_band_gap_of_the_insulating_spin_eV": 1.17, "with_spin_orbit": {"sizes_of_spin_moments_μB": {"Ir": 0.67, "O": {"from": 0.09, "to": 0.17}}, "net_spin_moment_μB_per_formula_unit": 1.77}, "without_it_on_the_same_k_points": {"sizes_of_spin_moments_μB": {"Ir": 0.78, "O": {"from": 0.09, "to": 0.18}}, "net_spin_moment_μB_per_formula_unit": 2.0}, "list_of_orders": [{"order": "parallel spins", "energy_meV_per_magnetic_atom": 0}, {"order": "spins opposed in all of the Ir–Ir pairs at 6.53 Å and none at 6.71 Å", "energy_meV_per_magnetic_atom": 3.2}, {"order": "spins opposed in half of the Ir–Ir pairs at 6.53 Å and all at 6.71 Å", "energy_meV_per_magnetic_atom": 6.0}, {"order": "spins opposed in 3/4 of the Ir–Ir pairs at 6.53 Å and half at 6.71 Å", "energy_meV_per_magnetic_atom": 7.2}]}, "structure": {"cell": {"a": 6.543, "b": 11.291, "c": 6.698, "beta": 109.01}, "sites": [["Cs", "2a", 0, 0, 0], ["Cs", "4g", 0, 0.3295, 0], ["K", "4h", 0, 0.1662, 0.5], ["Ir", "2d", 0, 0.5, 0.5], ["O", "4i", 0.3188, 0, 0.6804], ["O", "8j", 0.1803, 0.3798, 0.6715]], "relaxed_in": "r²SCAN", "starting_structure": "a calculated one from the Alexandria database"}, "ground_state": {"method": "r²SCAN", "program": "The DFT code, and the DFT code for spin–orbit coupling, in r²SCAN's locally collinear form", "energy_above_hull_meV_per_atom": 18}, "notes_on_the_results": {"notes": ["By their coarse meshes of k-points, the list's energies can be several meV off.", "The magnetic order is undecided, since the lowest states are too close to rank with confidence. The values are for one of them.", "This is the lowest state found from eight collinear starts. The list's distances and energies, per Ir, are from rougher runs with fewer k-points, on the structure relaxed from parallel spins. The list leaves out further states, from +8.7 up.", "It is a half-metal, with its gap in the minority spin.", "Spin–orbit coupling takes the ground state's density of states at the Fermi level from 0.50 to 0.32 per eV per atom. So large a change may come from a sharp peak, and is then unreliable. The states vary steeply with energy near the Fermi level, so their average can be far from the density at that level itself.", "The spins' common axis was held where it started, and another may be lower in energy.", "With spin–orbit coupling, Ir's spin density can point many ways within each atom, and r²SCAN has no unique form for that. The run with it takes the locally collinear form, which follows the spin's direction at each point. The gap and Ir's spin can depend strongly on that choice, and on the code. The projected form, which is the DFT code's default and takes only the spin along one axis, tends to give narrower gaps, and the multicollinear form wider ones. None is known to be the most accurate.", "The integral of the spin density's size, whatever its direction, is 1.98 μB per formula unit with the coupling and 2.11 without it."]}}